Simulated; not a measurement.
{"formula": "RuAsSe", "space_group": "P2_1", "property": "elastic stiffness", "method": {"name": "r²SCAN, from the stresses under strains of about 1% with the atoms relaxed, at 0 K", "program": "dft", "known_error": "In our tests of r²SCAN on semiconductors and insulators without moments, the bulk modulus was typically 6% from the measured one (167 crystals), and the shear modulus 4%, mostly too high (57)."}, "notes": ["The constants are the independent ones, in Voigt's notation, with x along a and y in the plane of a and b.", "The first three moduli are a polycrystal's, as Hill's means of Reuss's and Voigt's bounds, and they give the sound speeds and the Debye temperature. The hydrostatic bulk modulus is a single crystal's, in the limit of zero pressure. The minimum conductivity is Cahill's estimate of what vibrations alone would carry in the same solid fully disordered, at high temperature, and isn't the crystal's.", "An elastically stable crystal can still have unstable vibrations."], "values": {"bulk_modulus_GPa": 147, "shear_modulus_GPa": 99.6, "young_modulus_GPa": 244, "poisson_ratio": 0.22, "elastically_stable": true, "elastic_constants_GPa": {"C11": 281, "C12": 68.4, "C13": 74.4, "C22": 341, "C23": 64.9, "C33": 289, "C44": 90.1, "C55": 86.1, "C66": 104, "C15": 10.9, "C25": -15.0, "C35": -23.8, "C46": -23.5}, "density_g_per_cm3": 7.96, "hydrostatic_bulk_modulus_GPa": 146, "bulk_modulus_bounds_GPa": [146, 147], "shear_modulus_bounds_GPa": [96.5, 103], "universal_anisotropy_index": 0.34, "bulk_over_shear_modulus": 1.47, "young_moduli_along_x_y_z_GPa": [250, 314, 255], "linear_compressibilities_along_x_y_z_per_TPa": [2.39, 2.02, 2.46], "longitudinal_sound_speed_km_per_s": 5.92, "transverse_sound_speed_km_per_s": 3.54, "mean_sound_speed_km_per_s": 3.92, "debye_temperature_K": 447, "minimum_lattice_thermal_conductivity_W_per_m_K": 1.1}, "measured": ["Measured on RuAsSe (arsenopyrite type, P21/c): density 8.11 g/cm³ (298 K, X-ray density)."], "structure": {"cell": {"a": 6.12, "b": 6.09, "c": 6.201, "beta": 112.98}, "sites": [["Ru", "2a", 0.2243, 0, 0.4571], ["Ru", "2a", 0.2247, 0.4985, 0.9591], ["As", "2a", 0.1553, 0.1397, 0.0737], ["As", "2a", 0.3501, 0.6332, 0.3758], ["Se", "2a", 0.1603, 0.3748, 0.5672], ["Se", "2a", 0.3461, 0.8808, 0.8799]], "relaxed_in": "r²SCAN", "starting_structure": "a calculated one from the Open Quantum Materials Database"}, "ground_state": {"method": "r²SCAN", "program": "dft", "energy_above_hull_meV_per_atom": 33, "magnetic_order": "none"}, "notes_on_the_results": {"notes": ["The remaining notes are on the crystal's structure and ground state.", "The crystal lies 33 meV per atom above another structure of this formula, one from our own calculations in space group P2_1/c.", "At its size, the gap in r²SCAN is typically 20 to 40% too narrow, by our tests, and can be under half the real one."]}, "run_times": {"this_property": ["r²SCAN relaxation in a fixed cell for the elastic constants, 8 runs (12 atoms, 96 k-points): from 19 s to 36 s (both of those: 5 steps) on 16 vCPUs (AMD EPYC), summing to 3.9 min."]}}